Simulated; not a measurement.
{"formula": "AgScS2", "space_group": "P3m1", "property": "spin–orbit splittings at the band edges", "method": {"name": "r²SCAN with spin–orbit coupling", "program": "dft", "known_error": "In our tests on 11 semiconductors with no atom heavier than tellurium, r²SCAN's split-off energies were typically 5% under the measured ones (in Carrier and Wei, arXiv:cond-mat/0403409), while its gaps are usually too narrow, and its spin splittings have had only one test against measurement (Sakano et al., arXiv:1205.3005)."}, "notes": ["The bands, and so the gap, were made self-consistent with spin–orbit coupling, with no atom moved.", "The remaining notes are on the crystal's structure and ground state.", "r²SCAN puts Cu's and Ag's filled d levels too high, so such a compound's gap is typically 0.6 to 1.1 eV too narrow, and can close."], "values": {"r²SCAN_gap_without_the_coupling_eV": 1.83, "r²SCAN_gap_with_the_coupling_eV": 1.8, "valence_top_at": "Γ", "conduction_bottom_at": "L", "valence_spin_splitting_meV": 0, "valence_spin_splitting_coefficient_α_eV_Å": 0.11, "conduction_spin_splitting_meV": 0, "conduction_spin_splitting_coefficient_α_eV_Å": "under 0.05"}, "structure": {"cell": {"a": 3.78, "c": 6.751}, "sites": [["Ag", "1a", 0, 0, 0], ["Sc", "1b", "1/3", "2/3", 0.4436], ["S", "1a", 0, 0, 0.6405], ["S", "1c", "2/3", "1/3", 0.2251]], "relaxed_in": "r²SCAN", "starting_structure": "a calculated one from the Alexandria database"}, "ground_state": {"method": "r²SCAN", "program": "dft", "energy_above_hull_meV_per_atom": 0, "magnetic_order": "none"}, "notes_on_the_results": {"notes": ["Without the coupling, neither edge is a threefold level that lies clear of the other bands, so no split-off energy is given.", "Spins at the valence edge: the band's two branches lie within 1 meV of each other. Near Γ they part by 2αk, with a linear coefficient α of 0.11 eV Å along [0 0 1] and next to nothing across it. The two branches carry next to no spin.", "Spins at the conduction edge: the band's two branches lie within 1 meV of each other. Near L they have no splitting that is linear in k, or one with a coefficient under 0.05 eV Å. The fit gives about 0.029, which is too small to be resolved here."]}, "run_times": {"this_property": ["r²SCAN+SOC single point with band energies (4 atoms, 144 k-points, with a search for the band edges over many further k-points): 6 s on 16 vCPUs (AMD EPYC)."]}}